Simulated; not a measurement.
{"subject": "Diffusion of one Ir adatom at an A step (with a square microfacet), with Mn in every second site of its edge, of Ir(111)", "series": ["Ir adatoms at an A step (with a square microfacet) of Ir(111), with a solute in its edge, in which the solute changes"], "substrate": "The cell has Ir₇₈Mn₂ and one adatom, in 10.83 × 11.17 Å at 90°, and is 24.3 Å high. It was cut from the fcc crystal (a = 3.830 Å in PBEsol), with close-packed rows along x, and its lowest 40 atoms are held. The slab is the vicinal (3 2 2) face, whose straight steps have no kinks and lie only four or five rows apart. The added element's arrangement is a chosen model, and wasn't compared with others, such as mixed, clustered or misfitted ones. In PBEsol the slab's moments of over 0.3 μB are of both signs. The clean slab was relaxed in each semilocal method, also from one random shake, which found nothing lower by over 0.02 eV. No other reconstruction was tried, whatever the real face does.", "method": {"PBEsol": "Plane-wave PAW in the DFT code, with a cutoff of 420 eV (the middle of a smooth one), 3 × 3 k-points centred on Γ, Gaussian smearing of 0.15 eV extrapolated to zero, and a dipole correction. Spin is collinear, with a free moment. Each site and saddle is converged to 0.03 eV/Å on DFT's own forces, and each saddle's DFT curvature along its path is negative or nearly zero, unless a doubt says otherwise. Forces had an SCF tolerance of 1e-6 eV an atom, which is looser than the default. Each energy had the default, and the program's search for lower electronic states. In a magnetic slab that search keeps the order of the slab's moments.", "r²SCAN+rVV10": "Converged in the same way at its own lattice constant (+0.1%), with a cutoff of 570 eV. Its points began at PBEsol's, and it had no search of its own for other sites or paths.", "RPBE": "Converged in the same way at its own lattice constant (+1.5%), with a cutoff of 420 eV. Its points began at PBEsol's, and it had no search of its own for other sites or paths.", "search": "The learned potential PET-OMat-S v1.0.0, corrected to this case's 123 PBEsol points, proposed the structures. From 39 unlike places it found 16 sites and traced 14 paths between sites, and 6 exchanges with one surface atom, of which DFT followed the lowest if it came within about 0.6 eV of the hops. Every energy here is DFT's, but which sites a saddle joins, and the stability of each point in other directions, rest on that corrected potential.", "left_out": "The energies have no zero-point or thermal part, and no spin–orbit coupling. The cell is neutral, and the surface has no defects but those named."}, "known_errors": ["Against 5 measured barriers along steps, r²SCAN+rVV10's median error is 35% (0.27 eV), and against 10 measured Ehrlich–Schwoebel barriers it is 0.15 eV (120% of their mean size), with 0.68 eV the worst. PBEsol's are 39% and 136%, and RPBE's 30% and 98%. Always guessing the median measured value would err by 18% and 0.05 eV (44%), so both miss our marks. It was noticed afterwards that one measured descent probably counts from a trap at the step's brink. Counted so, r²SCAN+rVV10's median error falls to 0.10 eV (85%), which still misses. Real steps have kinks, at which descent can be easier. On flat faces, mostly of metals, r²SCAN+rVV10's barriers have a median error of 26% against 87 measurements, which misses our mark of 20%.", "Against 26 measured adsorption energies of metal atoms, nearly all on metals, r²SCAN+rVV10's median error is 26% (0.53 eV; always guessing the measured median gives 15%), and it binds too strongly in 21. That misses our mark of 10%.", "A harder search from other starts, begun on another potential, was made for 7 random cases of this sort (1 slower one had not ended, and may do worse). It changed none of 27 barriers by over 0.03 eV, and 1 more had a value in only one of the searches. Rearranged structures are only met by chance, and it met one over 0.1 eV below the usual search's lowest in none of those cases.", "In 4 random cases at steps, one more layer with a finer k-mesh and more vacuum changed barriers by a mean of 0.02 eV (4% of their mean size) and at most 0.05 eV, and adsorption energies by a mean of 0.01 eV (1% or less of their mean size) and at most 0.01 eV. It changed one case's Ehrlich–Schwoebel barriers by more, from +0.09 to -0.06 eV by a hop, and from -0.07 to -0.16 by exchange. Wider terraces weren't tried. "], "meanings": "An adsorption energy is from the clean slab and the free atom, and is negative where the atom binds. The terrace's hop runs along the step, between the first and second rows behind the edge's own. A barrier for descending counts from the lowest site at the brink, or from the terrace's if the brink has none. An Ehrlich–Schwoebel barrier is the descent's saddle less that of the terrace's hop. In an exchange the adatom takes the place of an atom of the edge, and pushes it out to the step's foot. Exchange on the terrace and along the foot isn't covered, though on some (100) faces it is the terrace's easier move.", "doubts": ["Some of these results are doubtful; see the notes after them."], "energies_eV": {"barrier for hopping on the terrace": {"PBEsol": 0.444, "r²SCAN+rVV10": 0.398, "RPBE": 0.421}, "barrier for hopping along the step's foot": {"PBEsol": 1.447, "r²SCAN+rVV10": 1.402, "RPBE": 1.291}, "barrier for descending by a hop": {"PBEsol": 0.855, "r²SCAN+rVV10": 1.021, "RPBE": 0.822}, "Ehrlich–Schwoebel barrier, by a hop": {"PBEsol": 0.036, "r²SCAN+rVV10": 0.355, "RPBE": 0.07}, "barrier for descending by exchange": {"PBEsol": 0.098, "r²SCAN+rVV10": 0.111, "RPBE": 0.173}, "Ehrlich–Schwoebel barrier, by exchange": {"PBEsol": -0.72, "r²SCAN+rVV10": -0.556, "RPBE": -0.579}, "energy at the step's foot, from the terrace": {"PBEsol": -1.541, "r²SCAN+rVV10": -1.508, "RPBE": -1.244}, "adsorption energy at the step's foot": {"PBEsol": -7.763, "r²SCAN+rVV10": -7.019, "RPBE": -6.08}, "adsorption energy in the rearranged structure": {"PBEsol": -8.559}}, "agreement_between_methods": ["The barrier for hopping along the step's foot spans 0.156 eV among these 3 methods, or 11% of their mean size.", "The adsorption energy at the step's foot spans 1.683 eV among these 3 methods, or 24% of their mean size.", "Of descent by a hop and descent by exchange, descent by exchange is lower in PBEsol, r²SCAN+rVV10 and RPBE.", "They agree on the sign of each energy that more than one of them gives."], "rates_per_second": {"about": "At 25, 100, 250 and 400 °C, for crossing one copy of that saddle from the site that its barrier counts from, by transition-state theory with no tunnelling or recrossing. Every method takes PBEsol's prefactors, which treat the adatom alone, on a held slab, as a quantum harmonic oscillator. The prefactors haven't been checked against measurements, and an error of 0.1 eV in a barrier changes a rate 49-fold at 25 °C and 5.6-fold at 400 °C.", "hopping on the terrace": {"prefactor": "2.9e12, 2.9e12, 2.9e12, 2.9e12 (from vibrations of 3.0, 3.1 and 4.9 THz at the site, and 3.2 and 5.0 THz across the saddle)", "PBEsol": "9.1e4, 2.9e6, 1.5e8, 1.4e9", "r²SCAN+rVV10": "5.4e5, 1.2e7, 4.2e8, 3.0e9", "RPBE": "2.2e5, 6.0e6, 2.5e8, 2.0e9", "fastest_over_slowest": "6, 4.2, 2.8, 2.2"}, "hopping along the step's foot": {"prefactor": "4.7e12, 4.7e12, 4.7e12, 4.7e12 (from vibrations of 2.8, 3.4 and 4.7 THz at the site, and 2.0 and 4.8 THz across the saddle)", "PBEsol": "1.6e-12, 1.4e-7, 5.4e-2, 6.9e1", "r²SCAN+rVV10": "9.5e-12, 5.5e-7, 1.5e-1, 1.5e2", "RPBE": "7.1e-10, 1.7e-5, 1.7e0, 1.0e3", "fastest_over_slowest": "4.3e2, 1.3e2, 32, 15"}, "descending by a hop": {"prefactor": "2.3e12, 2.3e12, 2.3e12, 2.3e12 (from vibrations of 2.3, 2.7 and 5.0 THz at the site, and 2.7 and 5.1 THz across the saddle)", "PBEsol": "8.2e-3, 6.5e0, 1.3e4, 9.1e5", "r²SCAN+rVV10": "1.3e-5, 3.7e-2, 3.4e2, 5.2e4", "RPBE": "2.9e-2, 1.8e1, 2.8e4, 1.6e6", "fastest_over_slowest": "2.3e3, 4.9e2, 83, 31"}, "descending by exchange": {"prefactor": "2.9e12, 2.9e12, 2.9e12, 2.9e12 (assumed to be that for hopping on the terrace, so these rates may be tenfold off or more)", "note": "The barrier is under 3 kT from 250 °C in PBEsol and r²SCAN+rVV10, and from 400 °C in RPBE. The motion is then no longer by separate hops, and the rate is only a scale.", "PBEsol": "6.4e10, 1.4e11, 3.3e11, 5.3e11", "r²SCAN+rVV10": "3.9e10, 9.2e10, 2.5e11, 4.2e11", "RPBE": "3.4e9, 1.3e10, 6.2e10, 1.5e11", "fastest_over_slowest": "19, 10, 5.3, 3.6"}}, "sites_and_saddles_in_PBEsol": {"terrace site": {"nearest_neighbours_A": "2 Ir at 2.41, 1 Ir at 2.43", "distance_beyond_the_edge's_row_A": -2.98, "height_over_the_edge's_row_A": 1.8, "most_displaced_atom_of_the_slab": "Ir, by 0.22 Å", "adatom's_Bader_charge_e": -0.1, "adatom's_Hirshfeld_moment_muB_along_the_top_layer's": 0.02, "change_in_the_work_function_eV": -0.34, "atoms_around_the_adatom_A": "Ir 0.00 0.00 0.00; Ir 1.50 -1.19 -1.47; Ir -1.50 -1.19 -1.47; Ir 0.00 1.38 -1.99; Mn 0.00 -3.39 -1.17; Ir -2.72 1.20 -2.02; Ir 2.72 1.20 -2.02; Ir 0.00 -0.77 -3.81"}, "saddle on the terrace": {"energy_over_the_terrace_site_eV": 0.444, "nearest_neighbours_A": "1 Ir at 2.38, 1 Ir at 2.39", "distance_beyond_the_edge's_row_A": -3.37, "height_over_the_edge's_row_A": 1.94, "most_displaced_atom_of_the_slab": "Ir, by 0.20 Å", "adatom's_Bader_charge_e": -0.09, "adatom's_Hirshfeld_moment_muB_along_the_top_layer's": 0.09, "change_in_the_work_function_eV": -0.35, "adatom's_rough_share_of_the_motion_along_the_path": 0.89, "atoms_around_the_adatom_A": "Ir 0.00 0.00 0.00; Ir 0.74 -1.63 -1.56; Ir -0.77 0.91 -2.07; Ir 1.97 0.78 -2.01; Ir -2.05 -1.46 -1.59; Mn -0.74 -3.79 -1.22; Ir 3.40 -1.50 -1.63; Ir 0.65 3.12 -2.55; Ir -3.46 0.80 -2.09; Ir -0.72 -1.19 -3.90"}, "site at the brink": {"energy_over_the_terrace_site_eV": -0.374, "nearest_neighbours_A": "1 Mn at 2.36, 1 Ir at 2.41, 1 Ir at 2.45", "distance_beyond_the_edge's_row_A": -0.57, "height_over_the_edge's_row_A": 1.78, "most_displaced_atom_of_the_slab": "Mn, by 0.23 Å", "adatom's_Bader_charge_e": -0.28, "adatom's_Hirshfeld_moment_muB_along_the_top_layer's": -0.23, "change_in_the_work_function_eV": -0.28, "atoms_around_the_adatom_A": "Ir 0.00 0.00 0.00; Mn 1.33 -1.11 -1.60; Ir -1.56 -0.94 -1.58; Ir -0.19 1.40 -2.00; Ir 2.52 1.29 -2.03; Ir -2.94 1.29 -2.04; Ir -0.20 -0.74 -3.82"}, "saddle of the descent by a hop": {"energy_over_the_terrace_site_eV": 0.481, "nearest_neighbours_A": "1 Mn at 2.20, 1 Ir at 2.34", "distance_beyond_the_edge's_row_A": 0.81, "height_over_the_edge's_row_A": 1.61, "most_displaced_atom_of_the_slab": "Mn, by 0.15 Å", "adatom's_Bader_charge_e": -0.28, "adatom's_Hirshfeld_moment_muB_along_the_top_layer's": -0.11, "change_in_the_work_function_eV": -0.15, "adatom's_rough_share_of_the_motion_along_the_path": 0.96, "atoms_around_the_adatom_A": "Ir 0.00 0.00 0.00; Mn 1.31 0.46 -1.71; Ir -1.59 0.45 -1.67; Ir -0.18 2.66 -2.14; Ir 1.17 -1.64 -3.41; Ir -0.17 0.63 -3.92; Ir -1.55 -1.64 -3.40"}, "saddle of the descent by exchange": {"energy_over_the_terrace_site_eV": -0.276, "nearest_neighbours_A": "1 Mn at 2.27, 1 Ir at 2.46, 1 Ir at 2.51", "distance_beyond_the_edge's_row_A": -0.54, "height_over_the_edge's_row_A": 1.47, "most_displaced_atom_of_the_slab": "Mn, by 0.84 Å", "adatom's_Bader_charge_e": -0.3, "adatom's_Hirshfeld_moment_muB_along_the_top_layer's": -0.19, "change_in_the_work_function_eV": -0.14, "adatom's_rough_share_of_the_motion_along_the_path": 0.45, "atoms_around_the_adatom_A": "Ir 0.00 0.00 0.00; Mn -1.09 -1.53 -1.26; Ir 0.81 1.51 -1.76; Ir 2.02 -0.78 -1.28; Ir -1.89 1.36 -1.67; Ir 0.79 -0.65 -3.54; Ir -3.38 -0.81 -1.31; Ir -1.91 -0.64 -3.52; Ir 3.52 1.37 -1.75"}, "site at the step's foot": {"energy_over_the_terrace_site_eV": -1.541, "nearest_neighbours_A": "1 Ir at 2.52, 2 Ir at 2.53, 1 Mn at 2.56, 1 Ir at 2.74", "distance_beyond_the_edge's_row_A": 2.24, "height_over_the_edge's_row_A": -0.01, "most_displaced_atom_of_the_slab": "Ir, by 0.10 Å", "adatom's_Bader_charge_e": -0.2, "adatom's_Hirshfeld_moment_muB_along_the_top_layer's": -0.11, "change_in_the_work_function_eV": -0.07, "atoms_around_the_adatom_A": "Ir 0.00 0.00 0.00; Ir 1.28 2.13 -0.41; Ir 1.38 0.07 -2.11; Ir -1.40 0.08 -2.11; Mn -1.40 2.11 -0.37; Ir -0.01 -2.18 -1.66; Ir -0.02 2.40 -2.65; Ir 2.70 -2.22 -1.74; Ir -2.75 -2.22 -1.74"}, "saddle along the step's foot": {"energy_over_the_terrace_site_eV": -0.094, "nearest_neighbours_A": "1 Ir at 2.40, 1 Ir at 2.57, 1 Mn at 2.62, 1 Ir at 2.80", "distance_beyond_the_edge's_row_A": 2.85, "height_over_the_edge's_row_A": -0.13, "most_displaced_atom_of_the_slab": "Mn, by 0.18 Å", "adatom's_Bader_charge_e": -0.19, "adatom's_Hirshfeld_moment_muB_along_the_top_layer's": 0.1, "change_in_the_work_function_eV": -0.09, "adatom's_rough_share_of_the_motion_along_the_path": 0.92, "atoms_around_the_adatom_A": "Ir 0.00 0.00 0.00; Ir -0.29 0.74 -2.26; Ir 1.11 -1.60 -1.68; Mn -0.26 2.59 -0.36; Ir -1.62 -1.57 -1.66; Ir 2.44 0.70 -2.08; Ir 2.41 2.78 -0.42; Ir -3.01 0.70 -2.10; Ir -2.97 2.79 -0.43; Ir -0.28 -3.92 -1.27; Ir 1.08 3.00 -2.63"}, "rearranged structure": {"energy_over_the_terrace_site_eV": -2.337, "nearest_neighbours_A": "2 Ir at 2.63, 1 Mn at 2.63, 1 Ir at 2.64, 1 Ir at 2.65, 1 Ir at 2.66, 2 Ir at 2.67", "distance_beyond_the_edge's_row_A": 0.04, "height_over_the_edge's_row_A": 0.01, "most_displaced_atom_of_the_slab": "Mn, by 2.61 Å, with its neighbours 2 Ir at 2.51, 1 Ir at 2.61, 1 Ir at 2.63, 1 Ir at 2.72 Å", "adatom's_Bader_charge_e": -0.21, "adatom's_Hirshfeld_moment_muB_along_the_top_layer's": -0.02, "change_in_the_work_function_eV": -0.12, "atoms_around_the_adatom_A": "Ir 0.00 0.00 0.00; Ir -1.36 0.21 -2.23; Ir 1.37 0.22 -2.24; Mn 1.35 -2.22 0.42; Ir 1.36 2.22 -0.41; Ir -1.36 2.24 -0.41; Ir -2.66 0.03 -0.01; Ir 2.67 0.00 0.00; Ir -0.03 -2.09 -1.67; Ir 0.00 2.55 -2.70; Ir -2.71 -2.09 -1.67; Ir 2.75 -2.09 -1.66"}}, "clean_surface": {"work_function_eV": {"PBEsol": 5.22, "r²SCAN+rVV10": 5.16, "RPBE": 4.93}, "largest_Hirshfeld_moment_of_an_atom_muB": {"PBEsol": 3.55, "r²SCAN+rVV10": 4.17, "RPBE": 3.87}}, "free_atom": {"moment_muB": {"PBEsol": 3.0, "r²SCAN+rVV10": 3.0, "RPBE": 3.0}}, "notes_on_the_results": {"doubts": ["The search met a structure in which the atom has gone beneath the surface, or displaced or reacted with its atoms, and which is 0.80 eV lower in PBEsol. So any barriers are those of a metastable adatom. In PBEsol that structure is the exchange's end."]}, "run_times": ["r²SCAN+rVV10 relaxation of a bulk metal in the DFT code (1 atoms): 12 s on 8 vCPUs (AMD EPYC).", "r²SCAN+rVV10 relaxation of a clean slab (80 atoms): 3,285 s on 16 vCPUs (AMD EPYC).", "PBEsol relaxation of a bulk metal in the DFT code (1 atoms): 8 s on 8 vCPUs (AMD EPYC).", "PBEsol relaxation of a clean slab, 2 runs (80 atoms): 176 to 517 s each on 16 vCPUs (AMD EPYC).", "search for sites and paths on the learned potential PET-OMat-S v1.0.0 (81 atoms): 638 s on 8 vCPUs (AMD EPYC).", "PBEsol single points that steer the search in the DFT code, 17 runs (81 atoms): 335 to 1,444 s each on 16 vCPUs (AMD EPYC, Intel Xeon).", "search for sites and paths on the learned potential PET-OMat-S v1.0.0, corrected to the DFT points so far, 6 runs (81 atoms): 158 to 893 s each on 16 vCPUs (AMD EPYC).", "PBEsol points that settle a minimum, and its search for lower states, in the DFT code, 10 runs (81 atoms): 484 to 1,751 s each on 16 vCPUs (AMD EPYC, Intel Xeon).", "PBEsol points that settle a saddle, and its search for lower states, in the DFT code, 10 runs (81 atoms): 715 to 2,095 s each on 16 vCPUs (AMD EPYC, Intel Xeon).", "PBEsol single point of a clean slab, with the search for lower states, in the DFT code (80 atoms): 1,484 s on 16 vCPUs (Intel Xeon).", "PBEsol states of a free atom in the DFT code (1 atoms): 30 s on 8 vCPUs (AMD EPYC).", "PBEsol single points for the adatom's vibrations in the DFT code, 6 runs (81 atoms): 364 to 697 s each on 16 vCPUs (AMD EPYC, Intel Xeon).", "r²SCAN+rVV10 single point of a clean slab, with the search for lower states, in the DFT code (80 atoms): 1,538 s on 16 vCPUs (AMD EPYC).", "r²SCAN+rVV10 states of a free atom in the DFT code (1 atoms): 242 s on 8 vCPUs (AMD EPYC).", "r²SCAN+rVV10 points that settle a minimum, and its search for lower states, in the DFT code, 3 runs (81 atoms): 1,840 to 4,003 s each on 16 vCPUs (AMD EPYC).", "convergence of a site or saddle in the DFT code, with no result as it ran out of memory: 3,970 s on 16 vCPUs (Intel Xeon).", "r²SCAN+rVV10 points that settle a saddle, and its search for lower states, in the DFT code (81 atoms): 4,204 s on 32 vCPUs (AMD EPYC).", "r²SCAN+rVV10 points that settle a saddle, and its search for lower states, in the DFT code, 7 runs (81 atoms): 2,225 to 7,570 s each on 16 vCPUs (AMD EPYC, Intel Xeon).", "RPBE relaxation of a bulk metal in the DFT code (1 atoms): 9 s on 8 vCPUs (AMD EPYC).", "RPBE relaxation of a clean slab, 2 runs (80 atoms): 252 to 649 s each on 16 vCPUs (Intel Xeon).", "RPBE single point of a clean slab, with the search for lower states, in the DFT code (80 atoms): 633 s on 16 vCPUs (AMD EPYC).", "RPBE states of a free atom in the DFT code (1 atoms): 49 s on 8 vCPUs (AMD EPYC).", "RPBE points that settle a minimum, and its search for lower states, in the DFT code, 3 runs (81 atoms): 597 to 2,379 s each on 16 vCPUs (AMD EPYC, Intel Xeon).", "RPBE points that settle a saddle, and its search for lower states, in the DFT code, 8 runs (81 atoms): 761 to 3,669 s each on 16 vCPUs (AMD EPYC, Intel Xeon)."]}